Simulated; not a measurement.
{"formula": "La2NiZn7", "space_group": "P-4m2", "property": "plasma frequency and Fermi velocity", "method": {"name": "r²SCAN", "program": "The DFT code and BoltzTraP2 26.3.1", "known_error": "In our tests on 28 metals, its plasma frequencies missed the measured ones by 13% in the median and were mostly too high, most of all in the magnets Fe and FeSn, at 1.7 and 2.6 times the measured."}, "notes": ["BoltzTraP2 interpolated the bands from 276 irreducible k-points. The sums over the Fermi surface are at 300 K, without spin–orbit coupling. The plasma frequency is Drude's, unscreened. All electrons are taken to have one mean free path λ, which isn't calculated. Correlations that make electrons heavier are left out."], "structure": {"cell": {"a": 4.365, "c": 9.859}, "sites": [["La", "2g", 0, 0.5, 0.2386], ["Ni", "1a", 0, 0, 0], ["Zn", "1b", 0.5, 0.5, 0], ["Zn", "1c", 0.5, 0.5, 0.5], ["Zn", "1d", 0, 0, 0.5], ["Zn", "2g", 0, 0.5, 0.6311], ["Zn", "2g", 0, 0.5, 0.8831]], "relaxed_in": "r²SCAN", "starting_structure": "a calculated one from the Alexandria database"}, "values": {"plasma_frequency_eV": 4.16, "rms_fermi_velocity_1e5_m_per_s": 4.31, "resistivity_times_mean_free_path_1e-16_ohm_m2": 13.0, "lowest_plasma_frequency_eV": 3.22, "highest_plasma_frequency_eV": 4.56, "resistivity_times_mean_free_path_along_best_axis_1e-16_ohm_m2": 10.8, "resistivity_times_mean_free_path_along_worst_axis_1e-16_ohm_m2": 21.6}, "ground_state": {"method": "r²SCAN", "program": "dft", "energy_above_hull_meV_per_atom": 50, "magnetic_order": "none"}, "notes_on_the_results": {"notes": ["The plasma frequency is 4.56 eV in the ab plane and 3.22 along c, with a root mean square of 4.16. On their own k-mesh, these sums have 0.67 states per eV and atom at the Fermi level.", "The resistivity times λ is 10.8 × 10⁻¹⁶ Ω m² in the ab plane and 21.6 along c, with a harmonic mean of 13.0."]}, "run_times": {"this_property": ["r²SCAN single point with band energies (10 atoms, 256 k-points, bands at 50 k-points): 23 s on 4 vCPUs (AMD EPYC).", "r²SCAN single point with band energies, 4 runs (10 atoms, 256 k-points): from 13 s (bands at 126 k-points) to 29 s (bands at 320 k-points) on 16 vCPUs (AMD EPYC), summing to 85 s.", "BoltzTraP2, band interpolation and Boltzmann transport, 3 runs (10 atoms, 8 bands): from 4 s (50 irreducible k-points) to 6 s (126 irreducible k-points) on 4 vCPUs (AMD EPYC), summing to 15 s.", "Together these used 25 vCPU-minutes."]}}